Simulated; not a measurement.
{"formula": "NaSr3IrO6", "space_group": "R-3c", "property": "band gap and magnetic moments under pressure", "method": {"name": "r²SCAN, from cells of slightly less and more volume with the shape and atoms relaxed, at 0 K", "program": "dft", "known_error": "In our tests of r²SCAN on nine mostly stiff crystals without moments, the gap's dE/d ln V was on average 1.0 eV from the measured one and its dE/dP 7 meV per GPa, though a soft crystal's error per GPa can be many times that, and those tests say nothing of a magnet's slopes."}, "notes": ["The slopes leave out spin–orbit coupling, which can change them.", "The remaining notes are on the crystal's structure and ground state.", "The magnetic orders were compared without spin–orbit coupling, which is strong on Ir, and can change which is lowest.", "r²SCAN can choose the wrong magnetic order, or give one to a crystal that really has none."], "caution": "Some of these results are doubtful; see the notes after them.", "values": {"gap_slope_with_pressure_meV_per_GPa": -7.4, "gap_slope_with_log_volume_eV": 0.77, "least_direct_gap_slope_with_log_volume_eV": 0.97, "log_moment_slope_with_log_volume": 0.12, "hydrostatic_bulk_modulus_GPa": 104}, "structure": {"cell": {"a": 9.638, "c": 11.53}, "sites": [["Na", "6a", 0, 0, 0.25], ["Sr", "18e", 0.3581, 0, 0.25], ["Ir", "6b", 0, 0, 0], ["O", "36f", 0.0228, 0.1783, 0.3998]], "relaxed_in": "r²SCAN", "starting_structure": "a measured one from the Crystallography Open Database"}, "ground_state": {"method": "r²SCAN", "program": "dft", "energy_above_hull_meV_per_atom": 0, "band_gap_eV": 0.16, "band_gap_with_spin_orbit_eV": 0.2, "magnetic_order": "antiferromagnetic", "kind_of_order_is_decided_in_this_method": false}, "notes_on_the_results": {"notes": ["With 1% less and more volume (steps of 0.01 in ln V), and the shape and atoms relaxed, in the same magnetic order, the pressure changes by +1.07 and −1.02 GPa, which is a bulk modulus of 104 GPa. Each 1% of volume changes a by 0.33% and c by 0.35%.", "The r²SCAN gap changes by −8 meV when squeezed and by +8 meV when stretched, so dE/d ln V is 0.77 eV and dE/dP is −7.4 meV per GPa.", "The least direct gap changes by −10 meV when squeezed and by +10 meV when stretched, so its dE/d ln V is 0.97 eV and its dE/dP is −9.3 meV per GPa.", "The integral of the spin density's size, which is 0.19 μB per atom, changes by −0.12% when squeezed and by +0.12% when stretched, so d ln m/d ln V is 0.12.", "A slope of under 1 eV in the volume is within the method's error, so even its sign is unsure.", "The remaining notes are on the crystal's structure and ground state.", "In its magnetic order, a distortion strains the crystal by up to 1.0% and shifts atoms by up to 0.05 Å, which is averaged out in the structure that is given.", "The ground state's band edges weren't searched for again with spin–orbit coupling, so its gap with that may be too wide.", "Without a U, the gap in r²SCAN of a compound with moments on an open d shell can be several times too narrow.", "By the formula's charges, its Ir has four 5d electrons, and in an octahedron spin–orbit coupling usually leaves such an ion with no moment (J = 0). So the real crystal may well have no moments on Ir, and no order of them. In our tests K₂OsBr₆ and Ba₂YIrO₆ kept their moments even with the coupling, though both are really non-magnetic (Warzanowski et al., doi:10.1103/PhysRevB.108.125120, 2023; and Hammerath et al., arXiv:1707.06027, 2017)."]}, "run_times": {"this_property": ["r²SCAN relaxation in a fixed cell, 7 runs (88 atoms, 32 k-points, spin-polarised): from 94 s (1 step) to 5.5 min (6 steps) on 16 vCPUs (AMD EPYC), summing to 27 min.", "r²SCAN single point with band energies, 3 runs (88 atoms, 32 k-points, bands at 51 k-points, spin-polarised): 2.8 to 3.1 min each on 16 vCPUs (AMD EPYC), summing to 9.0 min.", "Together these used 9.6 vCPU-hours."]}}